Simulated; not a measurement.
{"material": "amorphous SiO₂/largely crystalline HfO₂ with an oxide layer of 50% Ca and 50% Mg, at 10.9×10¹⁴ cations/cm²", "family": "thinner and thicker dipole layers between amorphous silica and largely crystalline hafnia", "design": {"dopant": "Ca", "codopant": "Mg", "share": 50, "cations": 12}, "added_cations_1e14_per_cm2": {"Ca": 5.44, "Mg": 5.44}, "method": "Learned potentials made this structure. NEP89 quenched the two films, and PET-MAD relaxed them, and then, with every mass set to 25 u, melted the middle of the stack at 5000 K, held it at 3200 K for 4.5 ps, cooled it to 1400 K in 9 ps and then to 100 K, and relaxed it. r²SCAN at 500 eV (PAW, Γ point, dipole correction) then relaxed it for up to 12 steps, towards 0.12 eV/Å. Atoms tagged 0 stayed where the potentials put them, and those tagged 2 moved as one body. The undoped stacks' and crystalline oxides' values were calculated beforehand in the DFT code, with the same PAW files. A threshold shift is the vacuum step of a blank, which is the same stack with a layer of HfO₂, less this stack's. The blank's layer has as many cations as this one. What HSE06 adds to the blank is taken from a blank with eight. No cell was tested for whether bonds still join the silica to the hafnia.", "check_against_measurements": "At this dose the method failed its check. With La, Al and Y, mean shifts from the blank were 0.37 V off, where predicting no shift gives 0.29, though the three came out in the measured order. From the stack with no layer, which wasn't the check's zero, they were 0.20 V off. The measured values were interpolated or scaled from other doses, and the other elements and quantities are unchecked at this one. No measured shift was compared for Ca. Measured with Mg alone, in other stacks: −0.2 V (Ritzenthaler et al., ICICDT 2015) and −0.5 V (Sato et al., VLSI Symposium 2008), both at unknown doses.", "limits": "There is no silicon channel, gate metal or fixed charge, and the layer was put at the interface by hand. The potentials have no explicit long-range electrostatics. PET-MAD's energies favour large dipoles more than r²SCAN's do, so it probably exaggerates differences between layers. The slab's free faces can set its gap. The melt's height is fixed by an assumed volume for each oxide, which the added thickness mostly repeats.", "note": "This is one small glass. Its step scatters from glass to glass by 0.6 to 1.2 V, depending on the layer, so only the mean of many is a prediction. A state's shares are as the DFT code divides it among the atoms, and another division would give other shares.", "zero_of_the_shifts": "The blank only adds HfO₂ to HfO₂, which should shift nothing, yet its vacuum step lies 0.41 ± 0.05 V from that of the stack with no layer, for an unknown cause. So the zero of these shifts is unsure by about that much, and those from the blank were mostly more negative than the measured ones.", "threshold_shift_of_all_cells_V": {"mean": -1.0, "standard_error": 0.08, "cells": 127, "mean_from_the_stack_with_no_layer": -0.579}, "r2SCAN": {"vacuum_step_hafnia_less_silica_eV": 0.47, "slab_gap_eV": 3.682, "highest_filled_state_shares": {"O": 0.95, "Si": 0.0, "Hf": 0.05, "Mg": 0.0, "Ca": 0.0}, "lowest_empty_state_shares": {"O": 0.69, "Si": 0.26, "Hf": 0.0, "Mg": 0.01, "Ca": 0.04}, "threshold_shift_V": -1.755, "largest_force_left_eV_per_angstrom": 0.081, "dopants": {"Ca": {"effective_coordination_number": 4.78, "oxygen_bond_angstrom": 2.351, "share_of_its_oxygens_on_Si": 0.54, "share_of_its_oxygens_on_Hf": 0.58}, "Mg": {"effective_coordination_number": 4.31, "oxygen_bond_angstrom": 2.012, "share_of_its_oxygens_on_Si": 0.33, "share_of_its_oxygens_on_Hf": 0.71}}, "Si_O_Si_bridges": 40, "oxygens_on_one_Si": 16, "O_O_bonds": 0}, "structure_from_the_learned_potentials": {"cell_angstrom": [10.5, 10.5, 29.0], "elements": "O O Si Si Si Si O Si O O O Si O O O O O O O O Si Si Si Si O O O O O O O Si O O O O O O Si O Si O O O Si Si Si Si O O Si Si Si O O O Si O O O O O O Si Si Si O O O O O O Hf O O O Hf O Hf O O Hf Hf O Hf O O O O Hf O Hf Hf O O O O O O O O O O O O O O O O Hf O O Hf Hf O Hf O O O O Hf Hf Hf O Hf Hf Hf Hf O O O O O O Hf O O O O Hf Hf O O Hf O Mg Ca Ca Mg Ca Mg O Ca Mg O Mg O O O O O Ca O Ca Mg O O O", "tags": "010000111110011101010010010000100010011011011011111011111011000100110000112111222221222122211122112221212111111212222112121212211211222112112121111111111111111111111111", "positions_angstrom": [[1.488, 1.186, 6.836], [3.41, 1.494, 9.661], [5.208, 3.607, 6.18], [2.001, 6.512, 8.401], [0.108, 1.765, 7.53], [2.524, 10.424, 6.61], [9.195, 5.107, 16.331], [6.195, 1.198, 13.207], [3.672, 3.4, 11.53], [2.065, 1.108, 11.79], [6.825, 2.227, 12.054], [10.142, 4.735, 7.83], [2.964, 9.984, 8.129], [1.76, 5.924, 14.793], [4.605, 9.608, 10.142], [5.46, 7.92, 12.136], [0.076, 7.246, 5.036], [0.777, 6.538, 12.262], [6.92, 10.474, 6.049], [2.14, 8.749, 12.036], [5.449, 0.636, 6.382], [6.545, 5.991, 6.322], [4.267, 4.931, 11.559], [3.738, 6.014, 6.045], [5.057, 3.62, 7.796], [6.741, 3.709, 9.775], [7.717, 6.801, 5.566], [5.443, 2.107, 5.703], [2.614, 6.814, 5.212], [1.752, 9.341, 5.678], [2.021, 7.233, 9.873], [5.653, 4.68, 8.86], [9.348, 0.839, 7.021], [1.266, 7.563, 7.405], [7.154, 9.364, 10.788], [9.539, 5.99, 7.01], [3.376, 6.123, 7.63], [7.873, 3.639, 14.544], [8.51, 5.103, 14.868], [9.103, 8.836, 6.151], [6.002, 9.483, 19.114], [0.152, 1.752, 9.137], [10.342, 3.314, 7.05], [9.095, 2.762, 11.14], [7.484, 2.51, 10.58], [9.23, 7.217, 5.966], [2.64, 2.31, 10.922], [5.654, 9.272, 11.392], [4.705, 5.266, 10.006], [9.497, 4.219, 9.235], [10.31, 3.071, 10.079], [4.172, 0.146, 9.008], [2.091, 7.207, 11.566], [0.28, 2.486, 17.787], [9.8, 5.132, 13.809], [9.66, 9.91, 10.292], [0.47, 6.313, 13.852], [7.96, 9.428, 8.246], [1.293, 3.31, 10.669], [7.647, 1.173, 9.695], [6.523, 4.466, 5.754], [3.907, 4.44, 5.617], [3.986, 0.092, 5.863], [8.182, 10.08, 9.76], [1.427, 7.761, 5.788], [8.323, 10.082, 6.819], [5.366, 4.994, 12.732], [3.234, 6.118, 11.92], [5.176, 6.732, 5.855], [1.083, 5.178, 8.441], [6.45, 5.825, 7.972], [5.37, 0.556, 8.002], [7.132, 0.616, 16.369], [5.897, 9.626, 15.993], [7.448, 4.2, 22.141], [0.615, 10.414, 18.469], [3.486, 5.523, 15.949], [9.972, 7.775, 18.633], [7.449, 7.981, 23.52], [0.454, 6.734, 21.939], [3.949, 4.206, 22.151], [5.699, 5.317, 22.424], [3.947, 7.984, 23.526], [5.746, 0.027, 20.328], [5.699, 0.073, 22.433], [0.449, 4.205, 22.15], [9.198, 1.435, 23.913], [0.148, 0.562, 14.073], [2.198, 1.44, 23.92], [3.948, 2.736, 23.544], [5.699, 1.437, 23.91], [0.513, 6.57, 19.814], [7.394, 6.354, 19.852], [5.038, 4.171, 15.817], [2.199, 9.132, 23.957], [2.199, 3.885, 23.964], [1.942, 2.816, 19.861], [5.818, 2.618, 19.62], [9.195, 3.88, 23.962], [0.452, 9.459, 22.14], [3.941, 1.487, 21.957], [6.98, 8.148, 19.111], [2.197, 6.69, 23.904], [3.344, 1.06, 17.938], [7.447, 1.482, 21.955], [8.943, 10.155, 16.441], [9.2, 5.691, 20.382], [3.906, 3.847, 18.671], [5.071, 5.921, 17.685], [5.778, 3.856, 17.868], [2.574, 3.466, 16.16], [3.937, 6.735, 21.94], [7.571, 1.612, 19.742], [0.451, 7.982, 23.525], [5.701, 9.128, 23.952], [2.199, 0.078, 22.438], [7.449, 9.455, 22.134], [4.606, 8.928, 18.528], [7.854, 2.37, 17.703], [3.947, 9.459, 22.141], [2.534, 9.589, 18.598], [0.448, 2.735, 23.545], [3.732, 1.994, 19.765], [9.2, 6.685, 23.892], [0.417, 1.519, 19.739], [9.199, 5.316, 22.424], [2.198, 5.322, 22.429], [3.736, 6.242, 19.343], [5.603, 1.957, 16.856], [5.702, 3.882, 23.963], [2.194, 8.959, 16.748], [2.339, 0.337, 20.312], [5.697, 6.688, 23.891], [0.45, 1.487, 21.958], [7.449, 2.733, 23.541], [2.224, 5.398, 20.314], [9.128, 0.23, 20.216], [9.197, 9.126, 23.95], [0.33, 5.13, 18.424], [9.3, 3.87, 18.026], [9.2, 0.072, 22.434], [7.107, 10.475, 18.358], [7.447, 6.729, 21.937], [3.88, 2.013, 15.876], [7.32, 6.233, 14.7], [9.268, 9.581, 18.473], [1.29, 9.93, 10.242], [9.153, 9.459, 14.23], [6.001, 3.851, 14.152], [0.755, 0.642, 16.32], [1.897, 3.896, 18.115], [7.481, 0.765, 14.151], [0.591, 7.064, 16.703], [5.655, 6.763, 13.579], [5.589, 5.666, 20.301], [1.935, 0.005, 13.361], [9.202, 2.826, 19.885], [5.436, 0.011, 12.453], [3.034, 0.4, 15.003], [2.552, 6.008, 17.594], [7.469, 4.953, 18.41], [6.359, 7.369, 16.575], [10.306, 7.599, 14.577], [9.336, 2.314, 13.451], [3.909, 9.142, 15.701], [4.482, 7.171, 15.186], [5.167, 2.066, 14.097], [2.293, 7.809, 19.531]]}, "structure_after_r2SCAN": {"cell_angstrom": [10.5, 10.5, 29.0], "elements": "O O Si Si Si Si O Si O O O Si O O O O O O O O Si Si Si Si O O O O O O O Si O O O O O O Si O Si O O O Si Si Si Si O O Si Si Si O O O Si O O O O O O Si Si Si O O O O O O Hf O O O Hf O Hf O O Hf Hf O Hf O O O O Hf O Hf Hf O O O O O O O O O O O O O O O O Hf O O Hf Hf O Hf O O O O Hf Hf Hf O Hf Hf Hf Hf O O O O O O Hf O O O O Hf Hf O O Hf O Mg Ca Ca Mg Ca Mg O Ca Mg O Mg O O O O O Ca O Ca Mg O O O", "tags": "010000111110011101010010010000100010011011011011111011111011000100110000112111222221222122211122112221212111111212222112121212211211222112112121111111111111111111111111", "positions_angstrom": [[1.488, 1.186, 6.836], [3.414, 1.478, 9.645], [5.208, 3.607, 6.18], [2.001, 6.512, 8.401], [0.108, 1.765, 7.53], [2.524, 10.424, 6.61], [9.074, 4.908, 16.079], [6.043, 1.051, 13.044], [3.586, 3.339, 11.485], [1.987, 0.995, 11.679], [6.646, 2.098, 11.898], [10.142, 4.735, 7.83], [2.964, 9.984, 8.129], [1.538, 5.7, 14.511], [4.6, 9.511, 10.033], [5.449, 7.736, 11.923], [0.076, 7.246, 5.036], [0.624, 6.395, 12.022], [6.92, 10.474, 6.049], [2.024, 8.633, 12.023], [5.449, 0.636, 6.382], [6.545, 5.991, 6.322], [4.174, 4.862, 11.489], [3.738, 6.014, 6.045], [5.057, 3.62, 7.796], [6.733, 3.716, 9.743], [7.717, 6.801, 5.566], [5.443, 2.107, 5.703], [2.614, 6.814, 5.212], [1.752, 9.341, 5.678], [2.023, 7.248, 9.839], [5.653, 4.68, 8.86], [9.348, 0.839, 7.021], [1.266, 7.563, 7.405], [7.149, 9.356, 10.772], [9.539, 5.99, 7.01], [3.376, 6.123, 7.63], [7.668, 3.5, 14.361], [8.33, 4.958, 14.653], [9.103, 8.836, 6.151], [5.703, 9.194, 18.766], [0.111, 1.744, 9.129], [10.342, 3.314, 7.05], [9.004, 2.728, 11.11], [7.419, 2.47, 10.524], [9.23, 7.217, 5.966], [2.564, 2.243, 10.891], [5.623, 9.139, 11.282], [4.628, 5.224, 9.951], [9.483, 4.22, 9.226], [10.244, 3.049, 10.084], [4.172, 0.146, 9.008], [1.988, 7.108, 11.519], [0.006, 2.192, 17.475], [9.576, 4.955, 13.527], [9.65, 9.901, 10.269], [0.253, 6.122, 13.598], [7.96, 9.428, 8.246], [1.223, 3.261, 10.684], [7.64, 1.16, 9.607], [6.523, 4.466, 5.754], [3.907, 4.44, 5.617], [3.986, 0.092, 5.863], [8.172, 10.077, 9.748], [1.427, 7.761, 5.788], [8.323, 10.082, 6.819], [5.299, 4.89, 12.616], [3.131, 6.029, 11.874], [5.176, 6.732, 5.855], [1.083, 5.178, 8.441], [6.45, 5.825, 7.972], [5.37, 0.556, 8.002], [6.918, 0.374, 16.11], [5.698, 9.386, 15.661], [7.158, 3.836, 21.807], [0.349, 10.099, 18.185], [3.253, 5.285, 15.704], [9.651, 7.448, 18.338], [7.159, 7.617, 23.186], [0.164, 6.37, 21.604], [3.659, 3.841, 21.816], [5.409, 4.952, 22.09], [3.657, 7.62, 23.192], [5.387, -0.314, 19.993], [5.409, -0.292, 22.098], [0.159, 3.84, 21.816], [8.908, 1.071, 23.579], [-0.044, 0.361, 13.849], [1.908, 1.076, 23.586], [3.658, 2.372, 23.21], [5.409, 1.073, 23.576], [0.232, 6.254, 19.512], [7.117, 6.049, 19.528], [4.79, 3.923, 15.603], [1.909, 8.768, 23.623], [1.909, 3.52, 23.629], [1.676, 2.491, 19.563], [5.56, 2.306, 19.339], [8.905, 3.516, 23.628], [0.162, 9.094, 21.806], [3.651, 1.122, 21.623], [6.629, 7.831, 18.801], [1.907, 6.325, 23.57], [3.062, 0.793, 17.62], [7.157, 1.118, 21.621], [8.717, 9.896, 16.169], [8.909, 5.333, 20.034], [3.63, 3.55, 18.383], [4.777, 5.662, 17.418], [5.511, 3.588, 17.626], [2.318, 3.227, 15.849], [3.647, 6.37, 21.606], [7.321, 1.308, 19.445], [0.161, 7.618, 23.191], [5.411, 8.764, 23.618], [1.909, -0.286, 22.104], [7.159, 9.091, 21.8], [4.337, 8.681, 18.07], [7.64, 2.065, 17.428], [3.657, 9.095, 21.806], [2.267, 9.279, 18.298], [0.158, 2.371, 23.211], [3.47, 1.685, 19.476], [8.91, 6.321, 23.558], [0.147, 1.216, 19.43], [8.909, 4.952, 22.09], [1.908, 4.958, 22.095], [3.45, 5.916, 19.07], [5.375, 1.697, 16.612], [5.412, 3.518, 23.629], [1.908, 8.697, 16.438], [2.084, 0.009, 19.987], [5.407, 6.324, 23.557], [0.16, 1.123, 21.624], [7.159, 2.369, 23.207], [1.93, 5.077, 20.002], [8.849, -0.092, 19.89], [8.907, 8.761, 23.616], [0.103, 4.807, 18.155], [9.05, 3.607, 17.773], [8.91, -0.292, 22.099], [6.843, 10.169, 18.068], [7.157, 6.364, 21.602], [3.636, 1.768, 15.667], [7.183, 6.127, 14.541], [9.023, 9.278, 18.163], [1.279, 9.815, 10.185], [8.943, 9.255, 13.974], [5.803, 3.658, 13.995], [0.545, 0.35, 16.08], [1.637, 3.58, 17.806], [7.344, 0.636, 13.953], [0.339, 6.786, 16.433], [5.546, 6.65, 13.444], [5.333, 5.298, 19.962], [1.751, -0.172, 13.207], [8.944, 2.522, 19.606], [5.302, -0.174, 12.345], [2.849, 0.164, 14.783], [2.271, 5.727, 17.318], [7.21, 4.695, 18.037], [6.093, 7.154, 16.387], [10.086, 7.402, 14.315], [9.235, 2.19, 13.417], [3.694, 8.898, 15.476], [4.259, 6.941, 14.954], [4.971, 1.879, 13.896], [2.021, 7.506, 19.231]]}, "run_times": ["melt and quench of 2 cells with the learned potential PET-MAD, 64 runs (168 atoms): 3,122 to 6,261 s each on 4 vCPUs (AMD EPYC, Intel Xeon).", "r²SCAN relaxation, 127 runs (168 atoms): 114 to 1,164 s each on 16 vCPUs (AMD EPYC, Intel Xeon).", "HSE06 single point, 4 runs (168 atoms): 612 to 856 s each on 16 vCPUs (AMD EPYC, Intel Xeon)."]}